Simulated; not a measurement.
{"material": "amorphous SiO₂/largely crystalline HfO₂ with an oxide layer of 75% Zr and 25% Mg", "family": "dipole layers between amorphous silica and largely crystalline hafnia", "design": {"dopant": "Mg", "codopant": "Zr", "share": 75}, "added_cations_1e14_per_cm2": {"Mg": 1.81, "Zr": 5.44}, "method": "Learned potentials made this structure. NEP89 quenched the two films, and PET-MAD relaxed them, and then, with every mass set to 25 u, melted the middle of the stack at 5000 K, held it at 3200 K for 4.5 ps, cooled it to 1400 K in 9 ps and then to 100 K, and relaxed it. r²SCAN at 500 eV (PAW, Γ point, dipole correction) then relaxed it for up to 12 steps, towards 0.12 eV/Å. Atoms tagged 0 stayed where the potentials put them, and those tagged 2 moved as one body. The undoped stacks' and crystalline oxides' values were calculated beforehand in the DFT code, with the same PAW files. A threshold shift is the vacuum step of a blank, which is the same stack with a layer of HfO₂, less this stack's.", "check_against_measurements": "This method missed its check: for six elements, differences between mean shifts were 0.32 V off, where 0.25 was allowed and predicting no change gives 0.44. That supports a large change's direction, and not its size. The other quantities are unchecked. No measured shift was compared for Zr.", "limits": "There is no silicon channel, gate metal or fixed charge, and the layer was put at the interface by hand. The potentials have no explicit long-range electrostatics. PET-MAD's energies favour large dipoles more than r²SCAN's do, so it probably exaggerates differences between layers. The slab's free faces can set its gap. The melt's height is fixed by an assumed volume for each oxide, which the added thickness mostly repeats.", "note": "This is one small glass. Its step scatters from glass to glass by 0.6 to 1.2 V, depending on the layer, so only the mean of many is a prediction. A state's shares are as the DFT code divides it among the atoms, and another division would give other shares.", "zero_of_the_shifts": "The blank only adds HfO₂ to HfO₂, which should shift nothing, yet its vacuum step lies 0.26 ± 0.05 V from that of the stack with no layer, for an unknown cause. So the zero of these shifts is unsure by about that much, and those from the blank were mostly more negative than the measured ones. This layer's mean shift is negative from the blank and positive from the stack with no layer, so the calculation doesn't show which way it moves a threshold.", "threshold_shift_of_all_cells_V": {"mean": -0.092, "standard_error": 0.061, "cells": 128, "mean_from_the_stack_with_no_layer": 0.173}, "r2SCAN": {"vacuum_step_hafnia_less_silica_eV": -1.728, "slab_gap_eV": 3.945, "highest_filled_state_shares": {"Si": 0.04, "O": 0.94, "Hf": 0.0, "Zr": 0.0, "Mg": 0.02}, "lowest_empty_state_shares": {"Si": 0.0, "O": 0.38, "Hf": 0.54, "Zr": 0.08, "Mg": 0.0}, "threshold_shift_V": 0.487, "largest_force_left_eV_per_angstrom": 0.047, "dopants": {"Mg": {"effective_coordination_number": 3.48, "oxygen_bond_angstrom": 2.032, "share_of_its_oxygens_on_Si": 0.75, "share_of_its_oxygens_on_Hf": 0.38}, "Zr": {"effective_coordination_number": 4.89, "oxygen_bond_angstrom": 2.07, "share_of_its_oxygens_on_Si": 0.19, "share_of_its_oxygens_on_Hf": 0.77}}, "Si_O_Si_bridges": 42, "oxygens_on_one_Si": 12, "O_O_bonds": 0}, "structure_from_the_learned_potentials": {"cell_angstrom": [10.5, 10.5, 29.0], "elements": "Si Si O O O O Si Si O Si Si Si O O Si O O O O O Si Si Si O Si Si O O Si Si O Si O O O O O Si Si O O O O O O O O O O O Si O Si O O O Si O O O Si O O O O O O O O Si Si O O O O O Hf Hf Hf O O O Hf O O O O O Hf O Hf O Hf O O O O Hf O O Hf O Hf Hf Hf O O Hf Hf O Hf O O O O O Hf O O O O O Hf Hf Hf O Hf O Hf O O O O O O Hf O O O O O Hf O Hf O O O O O Zr Mg O O O O Zr O O Zr Zr O Zr O Zr O Mg", "tags": "1110111010001000001010101001111100010000111001100100101001011110011001011121111112121222212121211222122211121122221211122121211222111122222211211111111111111111111111", "positions_angstrom": [[0.53, 1.544, 10.41], [8.13, 1.111, 9.208], [1.834, 5.665, 9.567], [2.651, 1.291, 7.22], [2.287, 7.46, 12.922], [7.337, 8.49, 12.785], [3.601, 7.802, 11.987], [8.625, 1.405, 6.111], [9.279, 0.438, 14.224], [2.862, 2.906, 7.15], [1.826, 6.92, 8.503], [10.411, 3.842, 6.061], [4.786, 7.616, 14.698], [6.499, 3.457, 7.384], [7.624, 4.631, 7.428], [4.256, 3.054, 6.229], [7.015, 5.874, 6.604], [8.949, 10.359, 5.688], [9.411, 6.907, 11.708], [7.37, 8.236, 5.562], [10.134, 9.702, 13.55], [3.783, 0.12, 7.258], [2.081, 4.034, 9.729], [3.461, 9.398, 6.226], [8.522, 8.213, 11.666], [7.291, 8.768, 8.769], [8.755, 1.414, 7.754], [6.944, 5.631, 12.956], [8.131, 4.487, 13.016], [7.399, 3.96, 10.243], [9.612, 9.487, 12.025], [1.964, 3.054, 12.543], [2.096, 7.242, 5.357], [6.136, 8.044, 7.878], [7.091, 1.838, 5.624], [1.299, 4.37, 13.361], [9.135, 4.276, 6.974], [0.604, 6.722, 5.845], [6.324, 7.329, 6.415], [3.176, 3.6, 8.609], [0.769, 2.059, 11.947], [1.613, 0.317, 10.113], [4.799, 4.455, 13.443], [7.843, 4.937, 8.992], [9.776, 2.42, 5.479], [7.702, 8.221, 10.229], [1.416, 8.448, 8.938], [1.421, 3.504, 6.644], [3.222, 7.095, 7.68], [8.462, 4.085, 11.471], [3.409, 7.758, 6.202], [8.639, 8.682, 7.809], [5.523, 5.253, 12.202], [4.869, 7.239, 5.693], [3.164, 8.444, 10.605], [10.0, 7.893, 5.58], [8.78, 8.806, 6.161], [2.992, 2.228, 13.393], [7.026, 10.352, 9.016], [5.932, 4.397, 10.879], [0.254, 4.414, 14.645], [8.683, 7.392, 17.017], [0.856, 2.929, 9.545], [5.224, 0.85, 7.033], [3.758, 9.966, 8.719], [9.441, 5.019, 13.816], [2.627, 3.817, 11.234], [0.204, 5.249, 5.224], [0.657, 6.54, 7.462], [2.457, 9.51, 9.613], [5.748, 2.313, 6.512], [9.513, 1.015, 10.111], [5.993, 5.98, 19.826], [6.336, 2.507, 20.121], [7.939, 2.488, 23.771], [3.438, 7.161, 18.911], [7.706, 2.59, 18.14], [5.051, 4.1, 19.602], [5.104, 7.962, 19.459], [4.109, 2.054, 18.805], [10.174, 8.149, 14.129], [2.689, 5.993, 23.764], [10.246, 7.786, 19.667], [10.38, 2.491, 23.714], [6.251, 4.052, 18.046], [7.941, 5.987, 23.766], [2.682, 9.492, 23.768], [10.334, 7.744, 21.757], [9.085, 7.74, 23.343], [0.927, 9.501, 20.146], [6.498, 9.488, 22.243], [0.926, 4.255, 18.068], [9.086, 0.737, 23.345], [0.914, 5.992, 20.134], [7.611, 4.235, 21.954], [0.55, 1.226, 17.903], [8.878, 6.239, 19.584], [3.832, 0.739, 23.344], [5.084, 0.738, 21.759], [7.614, 0.736, 21.957], [5.938, 9.243, 13.917], [5.085, 7.737, 21.756], [3.832, 7.741, 23.34], [3.835, 4.24, 23.345], [10.28, 0.65, 19.662], [6.292, 9.466, 20.235], [3.523, 5.421, 16.412], [1.249, 5.993, 22.237], [7.396, 5.957, 17.956], [9.05, 9.558, 19.121], [6.499, 5.987, 22.242], [7.612, 7.739, 21.955], [5.084, 4.238, 21.76], [10.336, 0.739, 21.758], [2.022, 7.999, 15.952], [10.381, 5.992, 23.71], [0.005, 7.642, 16.092], [4.155, 10.115, 15.246], [1.19, 2.343, 20.115], [2.362, 7.743, 21.949], [2.364, 0.742, 21.952], [4.381, 9.872, 18.478], [6.498, 2.485, 22.244], [5.391, 0.659, 19.66], [1.246, 9.493, 22.238], [6.668, 0.737, 18.082], [2.147, 2.655, 18.363], [10.376, 9.493, 23.713], [1.249, 2.491, 22.24], [2.687, 2.492, 23.769], [6.105, 0.723, 13.436], [8.742, 4.369, 17.927], [6.656, 5.75, 16.119], [6.494, 7.912, 18.035], [5.123, 9.488, 23.711], [9.086, 4.236, 23.341], [5.129, 2.488, 23.717], [5.131, 5.992, 23.716], [7.934, 9.488, 23.776], [2.363, 4.241, 21.954], [0.691, 7.342, 18.002], [10.052, 4.48, 19.54], [10.335, 4.237, 21.755], [2.771, 8.919, 14.456], [4.641, 6.566, 11.811], [7.01, 9.861, 15.586], [1.136, 10.212, 14.147], [9.886, 9.624, 16.475], [2.621, 1.65, 16.599], [7.463, 1.42, 14.767], [0.368, 6.616, 12.872], [9.074, 2.402, 19.58], [8.624, 1.643, 16.555], [5.638, 2.05, 15.703], [0.559, 5.688, 15.59], [4.992, 5.733, 15.182], [7.316, 2.39, 9.805], [3.223, 4.405, 18.972], [2.289, 5.981, 17.873], [7.936, 9.321, 17.32], [7.6, 3.178, 13.816], [0.16, 1.036, 15.914], [0.167, 2.943, 15.262], [4.421, 0.824, 16.771], [4.196, 9.102, 12.774], [4.82, 2.366, 13.778]]}, "structure_after_r2SCAN": {"cell_angstrom": [10.5, 10.5, 29.0], "elements": "Si Si O O O O Si Si O Si Si Si O O Si O O O O O Si Si Si O Si Si O O Si Si O Si O O O O O Si Si O O O O O O O O O O O Si O Si O O O Si O O O Si O O O O O O O O Si Si O O O O O Hf Hf Hf O O O Hf O O O O O Hf O Hf O Hf O O O O Hf O O Hf O Hf Hf Hf O O Hf Hf O Hf O O O O O Hf O O O O O Hf Hf Hf O Hf O Hf O O O O O O Hf O O O O O Hf O Hf O O O O O Zr Mg O O O O Zr O O Zr Zr O Zr O Zr O Mg", "tags": "1110111010001000001010101001111100010000111001100100101001011110011001011121111112121222212121211222122211121122221211122121211222111122222211211111111111111111111111", "positions_angstrom": [[0.526, 1.507, 10.387], [8.136, 1.092, 9.202], [1.829, 5.651, 9.56], [2.651, 1.291, 7.22], [2.248, 7.34, 12.862], [7.322, 8.335, 12.794], [3.576, 7.688, 11.95], [8.625, 1.405, 6.111], [9.242, 0.248, 14.233], [2.862, 2.906, 7.15], [1.826, 6.92, 8.503], [10.411, 3.842, 6.061], [4.753, 7.422, 14.694], [6.499, 3.457, 7.384], [7.624, 4.631, 7.428], [4.256, 3.054, 6.229], [7.015, 5.874, 6.604], [8.949, 10.359, 5.688], [9.359, 6.77, 11.68], [7.37, 8.236, 5.562], [10.113, 9.526, 13.557], [3.783, 0.12, 7.258], [2.064, 4.016, 9.72], [3.461, 9.398, 6.226], [8.496, 8.092, 11.654], [7.291, 8.768, 8.769], [8.755, 1.414, 7.754], [6.893, 5.484, 12.978], [8.081, 4.339, 13.017], [7.399, 3.93, 10.218], [9.601, 9.346, 12.028], [1.944, 2.976, 12.517], [2.096, 7.242, 5.357], [6.136, 8.044, 7.878], [7.091, 1.838, 5.624], [1.267, 4.258, 13.369], [9.135, 4.276, 6.974], [0.604, 6.722, 5.845], [6.324, 7.329, 6.415], [3.176, 3.6, 8.609], [0.728, 2.017, 11.926], [1.625, 0.289, 10.128], [4.763, 4.287, 13.394], [7.843, 4.937, 8.992], [9.776, 2.42, 5.479], [7.679, 8.192, 10.224], [1.415, 8.44, 8.95], [1.421, 3.504, 6.644], [3.222, 7.095, 7.68], [8.439, 4.005, 11.467], [3.409, 7.758, 6.202], [8.639, 8.682, 7.809], [5.484, 5.126, 12.18], [4.869, 7.239, 5.693], [3.194, 8.399, 10.583], [10.0, 7.893, 5.58], [8.78, 8.806, 6.161], [2.968, 2.112, 13.332], [7.026, 10.352, 9.016], [5.92, 4.334, 10.835], [0.21, 4.246, 14.642], [8.68, 7.178, 17.024], [0.855, 2.893, 9.522], [5.224, 0.85, 7.033], [3.758, 9.966, 8.719], [9.391, 4.846, 13.829], [2.593, 3.784, 11.23], [0.204, 5.249, 5.224], [0.657, 6.54, 7.462], [2.471, 9.49, 9.618], [5.748, 2.313, 6.512], [9.515, 0.964, 10.099], [5.997, 5.754, 19.823], [6.355, 2.285, 20.113], [7.946, 2.258, 23.768], [3.465, 6.932, 18.851], [7.716, 2.381, 18.157], [5.057, 3.881, 19.589], [5.108, 7.742, 19.444], [4.116, 1.828, 18.807], [10.167, 7.967, 14.117], [2.696, 5.762, 23.762], [10.252, 7.562, 19.657], [10.387, 2.26, 23.711], [6.252, 3.83, 18.037], [7.948, 5.756, 23.763], [2.689, 9.261, 23.766], [10.341, 7.513, 21.754], [9.092, 7.509, 23.341], [0.942, 9.274, 20.145], [6.505, 9.257, 22.241], [0.923, 4.023, 18.072], [9.093, 0.506, 23.343], [0.924, 5.771, 20.131], [7.618, 4.004, 21.951], [0.547, 0.998, 17.889], [8.887, 6.023, 19.59], [3.839, 0.509, 23.341], [5.091, 0.507, 21.756], [7.621, 0.505, 21.955], [5.917, 9.063, 13.934], [5.092, 7.507, 21.754], [3.839, 7.51, 23.338], [3.842, 4.01, 23.343], [10.307, 0.417, 19.654], [6.298, 9.242, 20.234], [3.497, 5.193, 16.358], [1.256, 5.762, 22.235], [7.393, 5.742, 17.948], [9.065, 9.344, 19.115], [6.506, 5.756, 22.24], [7.62, 7.509, 21.953], [5.091, 4.008, 21.758], [10.343, 0.509, 21.755], [2.002, 7.796, 15.932], [10.388, 5.761, 23.708], [-0.014, 7.449, 16.092], [4.131, 9.925, 15.238], [1.227, 2.09, 20.112], [2.369, 7.513, 21.947], [2.371, 0.512, 21.95], [4.402, 9.654, 18.472], [6.505, 2.255, 22.241], [5.41, 0.436, 19.655], [1.253, 9.262, 22.236], [6.691, 0.514, 18.082], [2.159, 2.432, 18.358], [10.384, 9.262, 23.71], [1.256, 2.261, 22.238], [2.694, 2.261, 23.767], [6.092, 0.532, 13.438], [8.743, 4.153, 17.941], [6.628, 5.549, 16.124], [6.5, 7.694, 18.036], [5.13, 9.257, 23.708], [9.093, 4.006, 23.338], [5.136, 2.257, 23.715], [5.138, 5.761, 23.714], [7.941, 9.258, 23.774], [2.37, 4.011, 21.951], [0.689, 7.117, 17.99], [10.06, 4.265, 19.538], [10.342, 4.007, 21.753], [2.746, 8.728, 14.449], [4.6, 6.437, 11.788], [6.975, 9.676, 15.607], [1.105, 10.048, 14.165], [9.842, 9.426, 16.463], [2.628, 1.44, 16.6], [7.439, 1.254, 14.753], [0.342, 6.469, 12.809], [9.098, 2.173, 19.579], [8.608, 1.473, 16.54], [5.616, 1.858, 15.691], [0.514, 5.492, 15.62], [4.977, 5.535, 15.152], [7.315, 2.369, 9.775], [3.24, 4.181, 18.932], [2.288, 5.755, 17.843], [7.92, 9.117, 17.325], [7.542, 3.007, 13.778], [0.134, 0.855, 15.901], [0.14, 2.757, 15.227], [4.428, 0.615, 16.769], [4.19, 8.942, 12.788], [4.793, 2.173, 13.745]]}, "run_times": ["melt and quench of 2 cells with the learned potential PET-MAD, 64 runs (166 atoms): 2,265 to 5,915 s each on 4 vCPUs (AMD EPYC, Intel Xeon).", "r²SCAN relaxation, 128 runs (166 atoms): 116 to 1,186 s each on 16 vCPUs (AMD EPYC, Intel Xeon).", "HSE06 single point, 4 runs (166 atoms): 663 to 795 s each on 16 vCPUs (AMD EPYC, Intel Xeon)."]}